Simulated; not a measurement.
{"step": "SiClF* → SiCl* + F*", "covered_by": "Si*, 24 in the cell, or 17.6 a nm²", "face": "C54-TiSi₂(111)", "about": "Part of a network of reactions for the thermal atomic layer deposition of TiSi2 on itself. The slab was cut from the crystal at rev-vdW-DF2's lattice (a = 4.805, b = 8.267, c = 8.541 Å), and is 6.9 Å thick, with its lowest 42% of atoms held and Si outermost. In rev-vdW-DF2 it had the lowest surface energy of 26 endings of 9 low-index faces that aren't polar, each in its smallest cell, at chemical potentials midway between those of the film's equilibria with its two neighbouring solids. In rev-vdW-DF2's tests of this slab with Cl, CO and an adatom, a finer k-mesh than the energies' moved an energy of adsorption by up to 0.01 eV (1.1%), a wider cell (where the site was the same) by 0.006 eV (0.5%), and more held layers by 0.04 eV (3.5%), where the percentages are of those energies' mean size. The film is taken to be this form of the crystal, though it may grow in another, or be amorphous.", "method": "Plane-wave PAW DFT in our DFT code. rev-vdW-DF2 made the structures and vibrations, from starts that learned potentials proposed, and r²SCAN+rVV10, optB88-vdW and RPBE are single points on those structures. optB88-vdW is close kin to rev-vdW-DF2, so their agreement shows little. RPBE has no dispersion, so it binds large fragments too weakly, to the slab and to each other. A star marks what is adsorbed. Energies are electronic, with no zero-point energy unless they say so. PET-MAD ran with D3 dispersion. The slab is Ti24Si48, with its lowest 30 atoms held, in a cell of 1.36 nm² by 25 Å, with a dipole correction. Its k-mesh is 2×2 shifted for structures and 3×3 for energies, which are extrapolated from a Gaussian smearing of 0.2 eV. Each energy had a search for lower electronic states. rev-vdW-DF2's also tested for a magnet, and the other methods have spin only where it found one. In a bond or a structure the slab's atoms are marked (s) and the layer's (l), and z is from the slab's highest atom under the layer alone. Atoms count as bonded within 1.22 times the sum of their covalent radii plus 0.1 Å, and hollows of different stacking aren't told apart. Wavenumbers are with the slab held still, so by the reduced mass the stretch of a bond to one of its atoms is too low, by up to about half where that atom is much the lighter. The layer is held still too, so the stretch of a heavy atom's bond to one of its light atoms can be several times too low. The layer serves as the surface. Its atoms stay near their places in the lowest arrangement found in which all touch the slab, and none of the slab's moves by over about 1.8 Å. Each energy is taken against that layer alone. Whatever the equation names is added to the whole layer. Whether such a layer would form, or last at a process's temperature, isn't tested here. Each reactant and product is at its lowest found, in a cell of its own with the whole layer.", "the_layer_alone_in_rev-vdW-DF2": {"copies_by_their_bonds": {"Si to 1 Si": 9, "Si to 2 Si and 1 Ti": 6, "Si to 4 Si and 2 Ti": 3, "Si to 3 Si and 2 Ti": 2, "Si to 2 Si": 1, "Si to 2 Si and 2 Ti": 1, "Si to 3 Si and 1 Ti": 1, "Si to 1 Si and 1 Ti": 1}, "contacts_of_bonding_length_between_copies": {"Si–Si": 41}, "it_rebuilds_the_face": "It moves atoms of the slab by up to about 1.1 Å."}, "search": "The learned potential PET-MAD began 18 scans and 40 guesses with the bonds half made, and refined the lowest. Another search began from a low pose of SiClF* that DFT had relaxed. DFT tried only the lowest few paths, and a lower one may exist. Moves between sites are taken to be faster than the step.", "known_errors": ["Against 15 barriers of small molecules on Ru, Rh, Ir and NiAl, derived from measurements (three are those of functionals that match molecular beams, one of them RPBE), the mean absolute error was 0.41 eV (46% of the mean size) in rev-vdW-DF2, 0.50 (55%) in r²SCAN+rVV10, 0.35 (39%) in optB88-vdW and 0.16 (18%) in RPBE. On average rev-vdW-DF2 put the 7 from the gas 0.56 eV (77%) too low, the 5 splittings on the surface 0.29 eV (31%) too low and the 3 recombinations 0.28 eV (22%) too high. In rev-vdW-DF2, 29 differences between them of over 0.2 eV (0.87 on average) were 58% off, and 86% had the right sign. So rev-vdW-DF2 missed our pass mark (0.2 eV and 25%, with differences under 50% off and 85% right in sign). RPBE met it. Trends between faces are barely tested. No measured case had a halogen, a precursor or a large ligand, or was on Mo or a silicide.", "That check is of clean faces. Among spectators only two values were checked, water's binding among O on Ru and CO's barrier to burning among O on Rh (with 0.44 of a layer, against the measured 0.5), and the mean absolute error was 0.18 eV (20% of the mean size) in rev-vdW-DF2, 0.33 (37%) in r²SCAN+rVV10, 0.18 (21%) in optB88-vdW and 0.27 (30%) in RPBE. These are too few for a pass.", "A lower arrangement may exist. A fragment that is no step's reactant has seldom had such a start.", "Of 161 random states and tops on covered faces, a search twice as long from another seed found one lower by over 0.1 eV for 29 (18%), by 1.12 eV at most, and only a higher one for 25. It found one for 1 of the 2 that had none.", "In 14 random cases with no spin in the narrower cells, VASP's r²SCAN+rVV10 gave the saddles' heights over their two ends within 0.008 eV of this program's on average (1.0% of their mean size), and 0.04 eV at worst."], "outcome": "The top is a saddle that was converged on DFT's forces, with a negative curvature along its mode. DFT relaxations from its two sides gave the structures before and after it. Those could stop at 0.05 eV/Å, so either may be a shelf and no true minimum.", "top_above_the_reactants_eV": {"covered": {"rev-vdW-DF2": 1.06, "r²SCAN+rVV10": 1.12, "optB88-vdW": 1.15, "RPBE": 1.12, "range": "0.09 eV, 8% of their mean size (0.09 eV without RPBE)"}, "clean": {"rev-vdW-DF2": 0.85, "r²SCAN+rVV10": 0.97, "optB88-vdW": 0.86, "RPBE": 0.8}}, "top_above_the_products_eV": {"covered": {"rev-vdW-DF2": 0.84, "r²SCAN+rVV10": 0.85, "optB88-vdW": 1.02, "RPBE": 0.82, "range": "0.20 eV, 23% of their mean size (0.18 eV without RPBE)"}, "clean": {"rev-vdW-DF2": 0.55, "r²SCAN+rVV10": 0.56, "optB88-vdW": 0.49, "RPBE": 0.54}}, "reaction_energy_eV": {"covered": {"rev-vdW-DF2": 0.21, "r²SCAN+rVV10": 0.27, "optB88-vdW": 0.13, "RPBE": 0.3, "range": "0.17 eV, 75% of their mean size (0.14 eV without RPBE)", "signs": "agree"}, "clean": {"rev-vdW-DF2": 0.3, "r²SCAN+rVV10": 0.41, "optB88-vdW": 0.37, "RPBE": 0.26}}, "rise_of_the_top_from_the_clean_face_eV": {"rev-vdW-DF2": -0.72, "r²SCAN+rVV10": -0.71, "optB88-vdW": -0.87, "RPBE": -0.66, "range": "0.21 eV, 28% of their mean size (0.16 eV without RPBE)", "signs": "agree"}, "rates": {"about": "By transition-state theory, at kT/h over the highest in free energy of the top and the two sides, with no tunnelling, diffusion or count of equivalent paths. Where two fragments meet, a constant is per site, and is to be multiplied by both coverages. The adsorbate's atoms vibrate harmonically on a rigid slab, with imaginary modes and those under 50 cm⁻¹ raised to that, which understates the entropy of what is loosely bound. They leave out the layer's own vibrations and the entropy of its arrangements.", "°C": [200, 300, 400], "forward": {"rev-vdW-DF2_zero_point_change_to_the_top_eV": -0.04, "rev-vdW-DF2_prefactor_over_the_top_at_300_°C_per_s": "5.0e+12", "log10_rate_constant_per_s": {"rev-vdW-DF2": [1.8, 3.7, 5.1], "r²SCAN+rVV10": [1.1, 3.2, 4.6], "optB88-vdW": [0.8, 2.9, 4.4], "RPBE": [1.1, 3.2, 4.6], "range": [1.0, 0.8, 0.7], "range_without_RPBE": [1.0, 0.8, 0.7]}}, "backward": {"rev-vdW-DF2_zero_point_change_to_the_top_eV": -0.03, "rev-vdW-DF2_prefactor_over_the_top_at_300_°C_per_s": "6.3e+12", "log10_rate_constant_per_s": {"rev-vdW-DF2": [4.1, 5.6, 6.7], "r²SCAN+rVV10": [4.0, 5.6, 6.7], "optB88-vdW": [2.2, 4.1, 5.4], "RPBE": [4.3, 5.8, 6.9], "range": [2.1, 1.7, 1.5], "range_without_RPBE": [1.9, 1.5, 1.3]}}}, "in_rev-vdW-DF2": {"apart": {"SiClF*": "Si to 2 Si", "F*": "F to 1 Si", "SiCl*": "Si to 3 Si"}, "along_the_path": {"before": {"eV_against_the_top_on_the_structures_mesh": -1.05, "parting_F1–Si2_Å": 1.62, "bonded": "Si to 2 Si"}, "top": {"eV_against_the_top_on_the_structures_mesh": 0.0, "parting_F1–Si2_Å": 2.21, "bonded": "F to 1 Si; Si to 2 Si"}, "after": {"eV_against_the_top_on_the_structures_mesh": -0.16, "parting_F1–Si2_Å": 3.31, "bonded": "F to 1 Si; Si to 3 Si"}}, "at_the_top": {"bonds_to_the_slab_Å": {"F1–Si(l)": [1.77], "Si2–Si(l)": [2.36, 2.38]}, "own_bonds_Å": {"F1–Si2": 2.21, "Si2–Cl3": 2.07}, "bader_charge_e": -0.76, "bader_charges_e": {"F1": -0.88, "Si2": 0.84, "Cl3": -0.72}, "work_function_eV": {"the_layer_alone": 4.53, "with_it": 4.69}, "wavenumbers_cm-1": "111i 56 75 137 152 177 332 390 517", "structure_Å": "F1 0.00 0.00 3.01; Si2 0.49 -2.14 3.26; Cl3 0.35 -1.96 5.32; Si(l) 0.70 0.88 1.64; Si(l) 2.57 -2.86 2.33; Si(l) -1.45 -2.63 2.01"}}, "doubts": ["Some of these results are doubtful; see the notes after them."], "notes_on_the_results": {"doubts": ["SiClF* moves distant atoms of the slab or the layer by up to 1.52 Å, so its energy may include a change of the face itself.", "F* moves an atom of the slab or the layer by 1.16 Å, so it doesn't simply lie on the face as that was cut.", "SiCl* moves distant atoms of the slab or the layer by up to 0.63 Å, so its energy may include a change of the face itself.", "In rev-vdW-DF2 1 of 5 starts of SiCl* didn't stay as they were. The lowest of those moved an atom of the surface by 1.9 Å, 0.14 eV below the given state, which may be short-lived.", "In rev-vdW-DF2 1 of 6 starts of SiCl* on the clean face didn't stay as they were. The lowest of those moved an atom of the surface by 2.0 Å, 0.03 eV above the given state.", "The top moves distant atoms of the slab or the layer by up to 1.52 Å, so its energy may include a change of the face itself."]}, "run_times": ["a search for a fragment's layers with the learned potential PET-MAD (102 atoms): 2,171 s on 16 vCPUs (AMD EPYC).", "anneals by molecular dynamics, and relaxations with a learned potential, and not DFT (96 atoms): 147 s on one shared H100.", "relaxations with a learned potential, and not DFT (96 atoms): 1 s on one shared H100.", "rev-vdW-DF2 relaxation of a slab in our DFT code, 5 runs (96 atoms): 87 to 741 s each on 16 vCPUs (AMD EPYC, Intel Xeon).", "rev-vdW-DF2 single point on a slab in our DFT code, with a search for lower electronic states, 4 runs (96 to 99 atoms): 23 to 548 s each on 16 vCPUs (AMD EPYC, Intel Xeon).", "a search for a fragment's poses with the learned potential PET-MAD (99 atoms): 489 s on 16 vCPUs (AMD EPYC).", "a search for a step's saddles with the learned potential PET-MAD, 2 runs (99 atoms): 928 to 1,487 s each on 16 vCPUs (AMD EPYC, Intel Xeon).", "rev-vdW-DF2 search for a saddle and its ends in our DFT code, with the learned potential PET-MAD choosing the steps, 2 runs (99 atoms): 1,682 to 1,885 s each on 16 vCPUs (AMD EPYC, Intel Xeon).", "r²SCAN+rVV10 single point on a slab in our DFT code, with a search for lower electronic states, 2 runs (96 to 99 atoms): 120 to 237 s each on 16 vCPUs (AMD EPYC, Intel Xeon).", "optB88-vdW single point on a slab in our DFT code, with a search for lower electronic states, 2 runs (96 to 99 atoms): 63 to 64 s each on 16 vCPUs (AMD EPYC).", "RPBE single point on a slab in our DFT code, with a search for lower electronic states, 2 runs (96 to 99 atoms): 31 to 35 s each on 16 vCPUs (AMD EPYC).", "rev-vdW-DF2 force constants of an adsorbate by finite differences in our DFT code (99 atoms): 908 s on 16 vCPUs (Intel Xeon)."]}